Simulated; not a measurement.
{"formula": "CuScTe2", "space_group": "P2/m", "property": "electric field gradients and quadrupole couplings", "method": {"name": "r²SCAN+rVV10", "program": "dft", "known_error": "In our tests on 74 crystals, 83 quadrupole couplings of various elements lay typically 10% from the measured ones, and within 25% four times in five, though small ones can be far off."}, "notes": ["The gradients are for atoms at rest. Vzz is the tensor's principal value of largest size. A coupling is the size of eQVzz/h, for the isotope's tabulated quadrupole moment Q (Stone, IAEA, INDC(NDS)-0833, 2021). A site's number counts its element's sites in the structure's order.", "Spin–orbit coupling is left out, which can move the gradients at and beside Te. In our tests it moved some heavy elements' by next to nothing, and Bi's in Bi₂Se₃ by over half.", "The remaining notes are on the crystal's structure and ground state.", "r²SCAN+rVV10 puts Cu's and Ag's filled d levels too high, so such a compound's gap is typically 0.6 to 1.1 eV too narrow, and can close."], "caution": "Some of these results are doubtful; see the notes after them.", "structure": {"cell": {"a": 6.75, "b": 4.16, "c": 7.194, "beta": 91.78}, "sites": [["Cu", "2m", 0.3718, 0, 0.3491], ["Sc", "1a", 0, 0, 0], ["Sc", "1f", 0, 0.5, 0.5], ["Te", "2m", 0.2462, 0, 0.6813], ["Te", "2n", 0.255, 0.5, 0.1654]], "relaxed_in": "r²SCAN+rVV10", "starting_structure": "a calculated one from the Alexandria database"}, "values": {"sites": {"Cu": {"Vzz_1e21_V_per_m2": -0.44, "asymmetry": 0.57, "Vzz_axis": "along b", "isotope": "63Cu", "quadrupole_coupling_size_MHz": 2.33, "highest_NQR_line_MHz": 1.23}, "Sc1": {"Vzz_1e21_V_per_m2": 0.65, "asymmetry": 0.72, "isotope": "45Sc", "quadrupole_coupling_size_MHz": 3.44, "highest_NQR_line_MHz": 0.698}, "Sc2": {"Vzz_1e21_V_per_m2": -0.75, "asymmetry": 0.51, "isotope": "45Sc", "quadrupole_coupling_size_MHz": 4.0, "highest_NQR_line_MHz": 0.834}, "Te1": {"Vzz_1e21_V_per_m2": 12.4, "asymmetry": 0.76}, "Te2": {"Vzz_1e21_V_per_m2": -10.6, "asymmetry": 0.91}}}, "ground_state": {"method": "r²SCAN+rVV10", "program": "dft", "energy_above_hull_meV_per_atom": 29, "magnetic_order": "none"}, "notes_on_the_results": {"notes": ["By Löwdin's projections, Cu's d orbitals hold 9.82 electrons, and dxy + dx²−y² − (dxz + dyz)/2 − dz² is −0.01, with z along the axis of Vzz. These counts move charge from anions to cations, so they compare only between sites with like neighbours, and to about 0.03 electron. A positive imbalance makes Vzz more positive, but uneven p orbitals, which aren't counted, often outweigh it.", "At Sc1, Sc2, Te1 and Te2, a coarser mesh of k-points may change the gradient by up to a quarter, or by 0.04 × 10²¹ V/m² where it is small.", "Where the asymmetry is near 1, Vzz's sign and axis say little.", "The remaining notes are on the crystal's structure and ground state.", "Another structure of this formula, one built by analogy with a form of AgScS₂, in space group R3m, lies 21 meV per atom below the crystal."]}, "run_times": {"this_property": ["r²SCAN+rVV10 single point with electric field gradients, 2 runs (8 atoms): 28 s (924 k-points) and 60 s (1,920 k-points) on 16 vCPUs (Intel Xeon).", "r²SCAN+rVV10 single point (8 atoms, 450 k-points): 24 s on 16 vCPUs (Intel Xeon).", "Together these used 30 vCPU-minutes."]}}